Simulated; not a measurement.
{"material": "amorphous Sn₆₆Zn₂₉Si₅ oxide", "family": "amorphous oxide semiconductors", "design": {"base": "Sn", "second": "Si", "second_percent": 5, "third": "Zn", "third_percent": 29, "fourth": null, "fourth_percent": 0}, "nominal_atomic_percent": {"O": 63.1, "Si": 1.85, "Sn": 24.35, "Zn": 10.7}, "method": "One cell of this glass, which learned potentials quenched from the melt and DFT then relaxed. One cell's values scatter about the glass's. Springs kept the hot anions from pairing. So fast a quench leaves more disorder than a real glass has, and the composition may really crystallise or unmix. VASP then calculated the cells in r²SCAN+rVV10 at one k-point, without spin. A cell counts as relaxed if no force is over 0.15 eV/Å. A learned potential proposes how the ions follow a strain or a field, and directions in which it slides are pinned. That can leave one cell's modulus a fifth too high. The moduli are Voigt's averages, an upper bound. Neighbours are counted within 1.32 times the cation's usual distance to its three nearest anions, and their means are over the cations. The mean bond length averages each kind of bond's median. The formation energy is from the elements' crystals and molecules, whose runs had their own cutoff and k-meshes, with no correction. The electrons' responses are plain r²SCAN's. ε∞ is from our DFT code, by perturbation theory on a 3×3×3 mesh, with the cells as VASP had relaxed them. The ions' part of κ is VASP's, with Born charges from a finite field at one k-point. The spectrum is VASP's, of independent electrons on a 3×3×3 mesh, with the empty bands raised by HSE06's shift. Tauc's line is fitted where α is 30,000 to 200,000 per cm, and no gap is given where it ends well below the cells' lowest transitions. The index is at 633 nm, from our DFT code's ε∞, with that spectrum's dispersion.", "check_against_measurements": {"summary": "Against measurements on dense films and bulk glasses of oxides and oxynitrides, this method's mean error, and its root-mean-square error in a change, were: density 1% low and 5% (45 cases); Young's modulus 18% low and 21% (29 cases); index 1% high and 3% (34 cases); dielectric constant κ 3% low and 37% (76 cases); Tauc gap 13% low and 23% (31 cases, and 1 with no value). Over amorphous materials of all sorts, they were 1% high and 2% for 50 bond lengths, and 1% high and 13% for 53 coordination numbers. No formation energy or thermal conductivity was compared. Those cases had ε∞ from VASP's finite field at one k-point, so the index and κ with our DFT code's ε∞ haven't been compared with measurements.", "properties": {"density": {"bar": "met", "least_change_taken_as_resolved": "12%"}, "Young's modulus": {"bar": "missed, with an error in a change of 21% (23% among films), against a bar of 11% and 64% for predicting no change", "least_change_taken_as_resolved": "26%"}, "refractive index": {"bar": "missed, with an error in a change of 4.1% among films, against a bar of 3.5% and 19% for predicting no change", "least_change_taken_as_resolved": "7%"}, "dielectric constant κ": {"bar": "missed, with an error in a change of 37% (45% among films), against a bar of 15% and 90% for predicting no change", "least_change_taken_as_resolved": "57%"}, "mean bond length": {"bar": "missed, with an error in a change of 2.7% among films, against a bar of 2% and 22% for predicting no change", "least_change_taken_as_resolved": "4%"}, "mean coordination number": {"bar": "missed, with an error in a change of 13% (15% among films), against a bar of 10% and 69% for predicting no change", "least_change_taken_as_resolved": "17%"}}}, "atoms_in_the_cell": {"O": 63, "Si": 2, "Sn": 24, "Zn": 11}, "density_g_per_cm3": 5.945, "youngs_modulus_gpa": 82.041, "mean_coordination": 5.324, "mean_bond_length_angstrom": 2.038, "formation_energy_ev_per_atom": -1.758, "static_dielectric_constant": 13.062, "refractive_index": 2.062, "tauc_gap_ev": 2.374, "bulk_modulus_gpa": 97.707, "shear_modulus_gpa": 30.161, "electronic_dielectric_constant": 4.039, "hse06_gap_between_levels_at_gamma_ev": 2.134, "failures": [], "structure_from_the_learned_potential": {"cubic_cell_side_angstrom": 10.925, "positions_angstrom": {"O": [[6.596, 10.824, 10.375], [3.601, 3.848, 2.911], [7.605, 2.389, 10.366], [1.76, 3.056, 0.599], [0.665, 5.186, 10.269], [6.735, 5.393, 5.508], [1.565, 2.445, 9.027], [0.513, 10.6, 8.376], [3.718, 0.153, 4.799], [1.566, 0.722, 2.895], [10.738, 8.445, 4.613], [4.073, 5.286, 5.507], [8.678, 9.474, 3.505], [2.813, 8.472, 1.162], [6.355, 1.898, 2.548], [6.774, 4.068, 1.387], [0.413, 9.665, 1.508], [8.448, 0.442, 8.398], [9.563, 3.793, 0.671], [8.64, 0.704, 1.461], [9.443, 9.523, 10.603], [8.655, 2.628, 3.727], [10.515, 1.161, 10.46], [3.63, 1.523, 1.737], [8.282, 5.534, 7.818], [1.736, 3.146, 5.011], [7.087, 5.876, 10.358], [1.207, 4.788, 7.462], [1.802, 6.683, 4.37], [1.602, 9.483, 6.259], [3.179, 9.795, 8.441], [0.22, 3.386, 2.884], [6.729, 8.689, 7.569], [4.913, 9.908, 2.226], [2.274, 0.848, 6.803], [9.91, 4.698, 5.236], [10.434, 7.288, 2.017], [1.591, 5.724, 1.989], [5.016, 7.901, 5.226], [9.084, 9.732, 6.22], [10.653, 6.822, 7.402], [8.364, 7.426, 5.282], [4.69, 2.2, 10.436], [7.607, 8.153, 1.214], [4.394, 4.739, 0.315], [5.58, 2.635, 5.33], [6.452, 3.36, 8.244], [9.64, 3.709, 8.9], [2.358, 7.269, 7.321], [2.43, 9.251, 3.541], [8.097, 1.286, 6.048], [3.84, 2.996, 7.305], [8.631, 5.482, 2.578], [10.846, 0.754, 5.079], [6.403, 10.574, 4.935], [1.158, 8.307, 9.79], [10.652, 2.672, 6.761], [3.07, 6.498, 9.759], [5.616, 0.531, 7.581], [5.558, 6.644, 2.496], [5.438, 6.021, 7.781], [2.414, 10.771, 10.799], [5.092, 8.136, 10.34]], "Si": [[9.177, 8.825, 4.889], [1.93, 10.374, 7.63]], "Sn": [[10.093, 4.751, 7.207], [7.303, 10.483, 6.909], [5.373, 4.164, 6.644], [9.393, 8.983, 1.706], [4.857, 9.537, 4.171], [2.954, 10.464, 1.832], [7.011, 1.587, 4.431], [0.452, 10.165, 10.414], [1.267, 6.425, 8.84], [0.957, 7.535, 5.936], [7.133, 6.923, 6.886], [8.204, 2.644, 1.715], [2.054, 2.64, 2.541], [8.567, 0.421, 10.405], [7.127, 6.158, 1.471], [0.127, 3.165, 10.301], [1.425, 7.674, 2.483], [6.041, 1.519, 9.237], [1.843, 2.893, 7.099], [7.811, 4.262, 9.477], [10.517, 2.763, 4.674], [4.952, 3.136, 1.439], [1.679, 10.827, 4.731], [3.196, 8.541, 10.064]], "Zn": [[4.061, 6.96, 6.669], [4.369, 1.297, 6.266], [2.547, 5.166, 0.439], [6.099, 9.269, 0.6], [10.528, 5.217, 1.884], [5.072, 6.125, 9.942], [2.842, 1.786, 10.342], [2.566, 4.891, 4.309], [8.404, 5.597, 4.418], [5.27, 6.113, 4.204], [9.93, 0.725, 6.997]]}}, "structure_relaxed_by_dft": {"cubic_cell_side_angstrom": 10.897, "positions_angstrom": {"O": [[6.565, 10.791, 10.36], [3.607, 3.863, 2.902], [7.579, 2.384, 10.379], [1.761, 3.044, 0.598], [0.632, 5.174, 10.236], [6.727, 5.363, 5.506], [1.554, 2.438, 8.995], [0.509, 10.575, 8.343], [3.702, 0.143, 4.771], [1.55, 0.731, 2.881], [10.712, 8.45, 4.601], [4.058, 5.267, 5.513], [8.64, 9.488, 3.516], [2.802, 8.445, 1.149], [6.344, 1.855, 2.523], [6.753, 4.07, 1.442], [0.419, 9.684, 1.5], [8.386, 0.476, 8.385], [9.525, 3.775, 0.663], [8.637, 0.659, 1.472], [9.415, 9.485, 10.561], [8.628, 2.62, 3.714], [10.477, 1.154, 10.424], [3.631, 1.521, 1.762], [8.267, 5.517, 7.81], [1.75, 3.117, 4.982], [7.096, 5.861, 10.343], [1.21, 4.78, 7.437], [1.784, 6.663, 4.356], [1.6, 9.456, 6.234], [3.18, 9.759, 8.409], [0.212, 3.381, 2.864], [6.712, 8.663, 7.56], [4.893, 9.882, 2.204], [2.268, 0.851, 6.773], [9.898, 4.692, 5.218], [10.396, 7.313, 2.004], [1.578, 5.716, 1.961], [5.004, 7.869, 5.218], [9.063, 9.709, 6.236], [10.608, 6.807, 7.386], [8.344, 7.411, 5.271], [4.69, 2.168, 10.417], [7.592, 8.149, 1.224], [4.393, 4.707, 0.288], [5.564, 2.627, 5.305], [6.457, 3.344, 8.228], [9.618, 3.673, 8.868], [2.347, 7.25, 7.302], [2.418, 9.22, 3.526], [8.07, 1.294, 6.033], [3.841, 2.984, 7.312], [8.624, 5.488, 2.566], [10.802, 0.744, 5.049], [6.377, 10.533, 4.922], [1.148, 8.283, 9.76], [10.63, 2.665, 6.735], [3.058, 6.465, 9.723], [5.58, 0.512, 7.562], [5.549, 6.662, 2.506], [5.434, 5.998, 7.782], [2.42, 10.748, 10.752], [5.092, 8.109, 10.297]], "Si": [[9.149, 8.816, 4.889], [1.932, 10.347, 7.601]], "Sn": [[10.067, 4.731, 7.187], [7.272, 10.457, 6.893], [5.365, 4.144, 6.635], [9.362, 9.023, 1.715], [4.84, 9.493, 4.145], [2.933, 10.447, 1.815], [6.988, 1.568, 4.411], [0.451, 10.141, 10.376], [1.253, 6.412, 8.818], [0.946, 7.517, 5.921], [7.124, 6.903, 6.878], [8.182, 2.618, 1.708], [2.055, 2.649, 2.549], [8.535, 0.405, 10.382], [7.113, 6.16, 1.473], [0.126, 3.147, 10.28], [1.414, 7.657, 2.472], [6.039, 1.508, 9.204], [1.85, 2.889, 7.074], [7.808, 4.244, 9.471], [10.484, 2.75, 4.653], [4.945, 3.122, 1.433], [1.664, 10.798, 4.708], [3.194, 8.509, 10.032]], "Zn": [[4.057, 6.947, 6.669], [4.351, 1.284, 6.239], [2.546, 5.15, 0.424], [6.075, 9.246, 0.61], [10.499, 5.218, 1.867], [5.07, 6.092, 9.897], [2.844, 1.793, 10.291], [2.567, 4.885, 4.305], [8.382, 5.574, 4.401], [5.256, 6.079, 4.198], [9.903, 0.724, 6.982]]}}, "run_times": ["r²SCAN response to a field in our DFT code, 4 runs (98 to 100 atoms): 28 to 32 s each on one H100."]}